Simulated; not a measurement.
{"formula": "MnPdSb", "space_group": "F-43m", "property": "magnetic moments under pressure", "method": {"name": "r²SCAN, from cells of slightly less and more volume with the shape and atoms relaxed, at 0 K", "program": "dft", "known_error": "In our tests of r²SCAN on three strongly magnetic metals, the net moment's fall with pressure was within 12% of the measured one in two of them, but three times too small in YFe₂, and in 29 crystals whose d ln m/d ln V was 1 or more, another meta-GGA found no magnetic order in half, and typically differed by a factor of two in the rest."}, "notes": ["r²SCAN can give V, Cr or Mn moments that are too large, or that the real metal lacks, and may then make it far too soft. In one test, on ten metals in which a third or more of the atoms were of those elements and had at least 1 μB, three bulk moduli were 24 to 43% below the measured ones, and the rest within 18%.", "The values leave out spin–orbit coupling.", "The remaining notes are on the crystal's structure and ground state.", "r²SCAN can give a metal moments that are too large, or that the real one lacks, and can choose the wrong order.", "r²SCAN's large moments on Mn made several metals' volumes over 5% too large in our tests."], "caution": "The crystal's structure or ground state is in some doubt; see the notes after the results.", "values": {"log_moment_slope_with_log_volume": 0.29, "hydrostatic_bulk_modulus_GPa": 102}, "structure": {"cell": {"a": 6.206}, "sites": [["Mn", "4a", 0, 0, 0], ["Pd", "4c", 0.25, 0.25, 0.25], ["Sb", "4b", 0.5, 0.5, 0.5]], "relaxed_in": "r²SCAN", "starting_structure": "a calculated one from the Alexandria database"}, "ground_state": {"method": "r²SCAN", "program": "dft", "energy_above_hull_meV_per_atom": 0, "magnetic_order": "ferromagnetic"}, "notes_on_the_results": {"notes": ["With 2% less and more volume (steps of 0.02 in ln V), and the shape and atoms relaxed, in the same magnetic order, the pressure changes by +2.15 and −1.95 GPa, which is a bulk modulus of 102 GPa.", "The integral of the spin density's size, which is 1.60 μB per atom, changes by −0.59% when squeezed and by +0.57% when stretched, so d ln m/d ln V is 0.29. The net moment changes by −0.017 and +0.017 μB per formula unit.", "The remaining notes are on the crystal's structure and ground state.", "Learned potentials relaxed some other structures of this formula and put them higher, and DFT didn't calculate them, so one may still be lower."]}, "run_times": {"this_property": ["r²SCAN relaxation in a fixed cell, 3 runs (3 atoms, 15×15×15 k-mesh, spin-polarised, 1 step): 8 to 9 s each on 16 vCPUs (AMD EPYC), summing to 26 s."]}}